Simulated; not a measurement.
{"formula": "NdIr2Si2", "space_group": "I4/mmm", "property": "Mössbauer parameters", "of": {"nucleus": "193Ir"}, "method": {"name": "r²SCAN", "program": "our DFT code", "known_error": "These runs use's own PAW data, which differ from the ground state's."}, "notes": ["Spin–orbit coupling is left out, which can move the gradients at and beside Ir. In our tests it moved some heavy elements' by next to nothing, and Bi's in Bi₂Se₃ by over half.", "The remaining notes are on the crystal's structure and ground state.", "Nd is calculated as trivalent, with its 4f electrons held in the core, so their moment and levels are left out. Its PAW file is pslibrary's, regenerated with an added f projector that was set by agreement with VASP.", "The ground state's values with spin–orbit coupling are our DFT code's without it, plus the changes that VASP finds in r²SCAN, since our DFT code can't add it with our PAW files that hold 4f electrons in the core."], "caution": "The crystal's structure or ground state is in some doubt; see the notes after the results.", "values": {"sites": {"Ir": {"isomer_shift_mm_per_s": -0.11, "quadrupole_splitting_mm_per_s": -0.69, "Vzz_1e21_V_per_m2": -4.5, "asymmetry": 0, "Vzz_axis": "along c"}}}, "structure": {"cell": {"a": 4.099, "c": 10.158}, "sites": [["Nd", "2a", 0, 0, 0], ["Ir", "4d", 0, 0.5, 0.25], ["Si", "4e", 0, 0, 0.3742]], "relaxed_in": "r²SCAN", "starting_structure": "a calculated one from the Materials Project"}, "ground_state": {"method": "r²SCAN", "program": "our DFT code", "energy_above_hull_meV_per_atom": 0, "magnetic_order_without_4f_moments": "none"}, "notes_on_the_results": {"notes": ["The parameters are for atoms at rest. Velocities are for the γ ray of 73 keV. The splitting has the sign of eQVzz, for the ground level's tabulated quadrupole moment Q of +751 mb (Stone, IAEA, INDC(NDS)-0833, 2021).", "By Löwdin's projections in our DFT code, Ir's d orbitals hold 8.08 electrons, and dxy + dx²−y² − (dxz + dyz)/2 − dz² is −0.15, with z along the axis of Vzz. These counts move charge from anions to cations, so they compare only between sites with like neighbours, and to about 0.03 electron. A positive imbalance makes Vzz more positive, but uneven p orbitals, which aren't counted, often outweigh it.", "The isomer shift is against Ir metal, from the density at the nucleus by a straight line that is fitted to the measured shifts of 7 sites. So few sites make the known error itself unsure, and five of them are complex ions, which we calculated in salts of our own choice. Any hyperfine field from the 4f moments of Nd is left out.", "The remaining notes are on the crystal's structure and ground state.", "Learned potentials relaxed some other structures of this formula and put them higher, and DFT didn't calculate them, so one may still be lower."]}, "run_times": {"this_property": ["Our DFT code, r²SCAN single point with electric field gradients (5 atoms, 4,608 k-points): 43 s on 4 vCPUs (Intel Xeon).", "Our DFT code, r²SCAN single point with electric field gradients on a coarser k-mesh as a check (5 atoms, 2,304 k-points): 33 s on 4 vCPUs (Intel Xeon).", "Our DFT code, r²SCAN single point (5 atoms, 1,125 k-points): 10 s on 4 vCPUs (AMD EPYC).", "Together these used 5.7 vCPU-minutes."]}}